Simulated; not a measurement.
{"formula": "Ba2TeSe", "space_group": "R-3m", "property": "electronic permittivity and Born charges", "method": {"name": "HSE06 perturbation theory, with the ions held, on the structure from r²SCAN+rVV10", "program": "dft", "known_error": "In our tests of HSE06 on 19 crystals without moments, the electronic permittivity was typically 2% from the measured one, and at worst 35% too low."}, "notes": ["The indices and the reflectance, at normal incidence, hold well below the gap and above the vibrations, and the polarisability is by Clausius and Mossotti's relation. A single permittivity is a mean over directions, and the single index and the reflectance follow from the mean electronic permittivity. The principal indices are listed lowest first, and the birefringence is their spread.", "Tensors have x along a and y in the plane of a and b, and a Born tensor is that of the atom at its site's listed position, with a row for each direction of the field.", "The structure's stability wasn't tested in HSE06.", "The values leave out spin–orbit coupling.", "The remaining notes are on the crystal's structure and ground state.", "The gap in r²SCAN+rVV10 is typically 20 to 30% too narrow, by our tests.", "With spin–orbit coupling a gap in r²SCAN+rVV10 is usually too narrow, so it needn't be nearer the real one than the gap without."], "caution": "Some of these results are doubtful; see the notes after them.", "structure": {"cell": {"a": 4.81, "c": 23.646}, "sites": [["Ba", "6c", 0, 0, 0.2451], ["Te", "3a", 0, 0, 0], ["Se", "3b", 0, 0, 0.5]], "relaxed_in": "r²SCAN+rVV10", "starting_structure": "a calculated one from the Alexandria database"}, "values": {"electronic_permittivity": 5.01, "refractive_index": 2.24, "principal_refractive_indices": [2.236, 2.241, 2.241], "birefringence": 0.005, "reflectance_below_the_gap": 0.146, "electronic_polarisability_Å3_per_formula_unit": 21.6, "electronic_permittivity_tensor": [[5.02, 0, 0], [0, 5.02, 0], [0, 0, 5.0]], "born_charges_e": [{"site": "Ba", "mean": 2.53, "tensor": [[2.53, 0, 0], [0, 2.53, 0], [0, 0, 2.54]]}, {"site": "Te", "mean": -2.44, "tensor": [[-2.43, 0, 0], [0, -2.43, 0], [0, 0, -2.46]]}, {"site": "Se", "mean": -2.63}]}, "ground_state": {"method": "r²SCAN+rVV10", "program": "dft", "energy_above_hull_meV_per_atom": 12, "magnetic_order": "none"}, "notes_on_the_results": {"notes": ["Those differ slightly, which adds to the error of any difference between the runs, and can by itself fail a check.", "The field's k-mesh was a little too coarse. So HSE06's response is corrected by two thirds of the change that r²SCAN shows from that mesh to a converged one, since HSE06's electronic permittivity changed by about that share in our tests. Uncorrected, the mean electronic permittivity is 4.92."]}, "run_times": {"this_property": ["HSE06 single point (4 atoms, 32 k-points): 6 s on 16 vCPUs (AMD EPYC).", "HSE06 DFPT permittivity and Born charges with their ground state (4 atoms, 32 k-points): 2.4 min on 16 vCPUs (AMD EPYC).", "r²SCAN DFPT permittivity and Born charges with their ground state (4 atoms, 32 k-points): 28 s on 4 vCPUs (AMD EPYC).", "r²SCAN DFPT permittivity and Born charges with their ground state (4 atoms, 108 k-points, further k-points of its own for the field's response): 23 s on 4 vCPUs (AMD EPYC).", "Together these used 43 vCPU-minutes."]}}